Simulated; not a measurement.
{"formula": "ThC", "space_group": "Fm-3m", "property": "relaxed structure and ground state", "method": {"name": "optB86b-vdW", "program": "VASP 6.6.1", "in_general": "The crystal is relaxed with density functional theory in VASP, a plane-wave PAW code, using optB86b-vdW, a nonlocal van der Waals functional, with spin. DFT starts from a learned potential's guess (PET-MAD or PET-OMat) where that lies near the starting structure, and from the starting structure too where the guess goes far. A few collinear magnetic orders are tried wherever a moment survives, and the relaxation keeps the starting symmetry unless such an order lowers it. All this is at 0 K, for perfectly ordered crystals, without zero-point energy, spin–orbit coupling or a Hubbard U. VASP gives the energies, forces and stresses, and our own optimiser moves the atoms and the cell, with the stress corrected for the finite cutoff."}, "notes": ["Thorium has no stable isotope, so this crystal is radioactive."], "values": {"volume_Å3_per_atom": 18.92, "density_g_per_cm3": 10.71, "formation_energy_eV_per_atom": -0.367, "band_gap_eV": 0.0, "magnetic_order": "none"}, "structure": {"cell": {"a": 5.33}, "sites": [["Th", "4a", 0, 0, 0], ["C", "4b", 0.5, 0.5, 0.5]], "relaxed_in": "optB86b-vdW", "starting_structure": "a calculated one from the Materials Project", "before_relaxation": {"space_group": "Fm-3m", "cell": {"a": 5.363}, "sites": [["Th", "4a", 0, 0, 0], ["C", "4b", 0.5, 0.5, 0.5]]}}, "notes_on_the_results": {"notes": ["Relaxed ThC: space group Fm-3m, 2 atoms in the primitive cell, 18.92 Å³ per atom, 10.71 g/cm³", "Neighbours: Th has 6 C at 2.66 Å and 12 Th at 3.77 Å [ThC₆ octahedron]. C has 6 Th at 2.66 Å.", "Formation energy: −0.367 eV per atom, from fcc Th (space group Fm-3m) and graphite (space group P6_3/mmc).", "Magnetism: no moments. No lower state came from starting with parallel spins.", "Band gap (optB86b-vdW): none, so it is a metal. The density of states at the Fermi level, averaged over about 0.1 eV, is 0.51 per eV per atom."]}, "run_times": {"this_calculation": ["VASP, optB86b-vdW single point, 3 runs (2 atoms, light settings): from 10 s (1,024 k-points) to 14 s (1,024 k-points, spin-polarised) on 16 vCPUs, summing to 36 s.", "The learned potential PET-OMat, finite-difference Hessian to precondition DFT's relaxation, 2 runs (2 atoms): 8 to 9 s each on 4 vCPUs (AMD EPYC).", "VASP, optB86b-vdW relaxation, 2 runs (2 atoms, 3 steps): 37 s (11×11×11 k-mesh) and 42 s (14×14×14 k-mesh) on 16 vCPUs (Intel Xeon).", "VASP, optB86b-vdW single point with band energies (2 atoms, 11×11×11 k-mesh, bands at 108 k-points): 22 s on 16 vCPUs (Intel Xeon).", "Together these used 38 vCPU-minutes."]}}